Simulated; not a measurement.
{"reaction": "HfF4(thf) → HfF4 + THF", "what": "Loss of thf from tetrafluoro(tetrahydrofuran)hafnium as a neutral molecule, in the gas", "ligands": {"thf": "tetrahydrofuran"}, "about": "Each species is calculated as one uncharged molecule in vacuum, in its lowest form found, whatever its form in a real solid, liquid or vapour. Molecules are chosen to fill series, and some have never been made.", "series": ["Loss of thf from MF4(thf) as a neutral molecule, in the gas", "Loss of L from HfF4L as a neutral molecule, in the gas", "Loss of thf from Hf(thf)Z4 as a neutral molecule, in the gas"], "method": {"program": "The DFT code, in Gaussian basis sets, with all electrons and scalar relativity (X2C).", "structures": "Shapes, conformers and spins were searched with the learned potential OrbMol-v2. The lowest few of each spin were then relaxed in PBE0-D3(BJ), which also gave the harmonic vibrations. That used x2c-TZVPPall on C and H, and the energies' basis on other atoms.", "energies": "Single points on those structures, each with a search for lower electronic states, in x2c-TZVPPall (quadruple zeta from K on) with added diffuse functions, and with no counterpoise correction. Open shells are unrestricted, and so is a singlet where that lowers it. Each species has the spin that is lowest in ωB97M-V, which is the main method. ωB97M(2) is a double hybrid.", "CCSD(T)": "On restricted Hartree–Fock orbitals, in x2c-TZVPPall, plus MP2's change on going to x2c-QZVPPall with added diffuse functions. Hf to Hg instead have cc-pwCVTZ-PP and cc-pwCVQZ-PP, with core potentials. The valence is correlated, with any shells just under it, and the rest is frozen. It isn't extrapolated to a complete basis.", "thermal_terms": "An ideal gas at 1 bar, of rigid rotors with PBE0-D3(BJ)'s unscaled harmonic vibrations. The entropy of modes under about 100 cm⁻¹ is damped by Grimme's formula. Only one conformer counts, so entropies and free energies of floppy molecules are rough. All the methods share these terms, and the spin–orbit shift.", "charges_and_bond_orders": "Intrinsic charges and spin populations come from the DFT code's own form of intrinsic atomic orbitals, and bond orders are Wiberg–Mayer indices in similar orbitals.", "spin_orbit_coupling": "Its shift is that of self-consistent two-component PBE0, in a triple-zeta basis with spin–orbit core potentials on heavy atoms. A light degenerate radical has its first-order lowering instead, and a free F, Cl or Br atom has its hydride's shift plus that lowering (an atom's from the DFT code's built-in PBE atom)."}, "check_against_measurements": "This reaction counts as unchecked, as the check had too few cases like it. On 25 measured binding enthalpies of neutral ligands (mostly CO on transition metals, and amines and ethers on group 13), ωB97M-V is off by a mean of 13 kJ/mol (12%), and misses the marks that were set beforehand.", "check_of_the_search": "Of 139 random reactions that were searched again, with 2.5 times the effort and other random starts, 0 of 263 species and 2 of 32 saddles came out over 4 kJ/mol lower. The largest fall in a barrier was 41 kJ/mol (13%). The reaction enthalpies moved by a mean of 0.1 kJ/mol (0.04%). That leaves out 1 whose repeat hadn't ended.", "products_less_reactants": {"enthalpy_at_298_K_kJ_per_mol": {"ωB97M-V": 99.9, "PBE0-D3(BJ)": 89.5, "r²SCAN-D4": 95.4, "ωB97M(2)": 101.9, "CCSD(T)": 102.2}, "agreement": "The 5 values agree on its sign. They span 13 kJ/mol, or 13% of ωB97M-V's.", "its_parts_kJ_per_mol": {"ωB97M-V electronic energy": 107.0, "spin–orbit shift": -0.2, "PBE0-D3(BJ) zero-point energy": -5.7, "heating to 298 K": -1.3}, "PBE0-D3(BJ)_entropy_at_298_K_J_per_mol_K": 142, "ωB97M-V_Gibbs_energy_at_1_bar_kJ_per_mol": {"298 K": 58, "500 K": 27, "700 K": -3}, "D3(BJ)_dispersion's_part_of_PBE0's_value_kJ_per_mol": 12.6}, "the_broken_bond_in_PBE0-D3(BJ)": {"ligand": "thf", "distances_Å": {"Hf–O": 2.298}, "bond_order": 0.29, "relaxed_force_constant_N_per_m": 91, "ligand's_intrinsic_charge_e": 0.17, "ligand's_Bader_charge_e": 0.07, "electronic_energy_to_part_the_unrelaxed_fragments_kJ_per_mol": 127, "their_relaxation_afterwards_kJ_per_mol": {"the rest": -27, "the ligand": -3}}, "ceilings_on_the_rate": {"method": "A rough ceiling, as no path was searched: the equilibrium constant, times the rate at which the two products would rejoin if every collision of hard spheres 5 Å across did so, and at most kT/h. A barrier to rejoining, a change of spin or the need to line up makes the real rate lower, perhaps by powers of ten. It's the forward rate alone, in the high-pressure limit, so a small molecule at a reactor's pressure can be far slower, and a surface far faster. The rates aren't checked against measurements, and an error of 10 kJ/mol changes one 8-fold at 300 °C. The methods share their entropies, whose error can be tenfold too, and isn't in the spread.", "200 °C": {"log10_of_the_rate_per_s": {"ωB97M-V": 6.3, "PBE0-D3(BJ)": 7.4, "r²SCAN-D4": 6.8, "ωB97M(2)": 6.1, "CCSD(T)": 6.0}, "spread_across_methods_in_powers_of_ten": 1.4, "in_ωB97M-V": {"set_by": "the products' parting", "ΔH_kJ_per_mol": 97, "log10_of_the_prefactor_of_exp(−ΔH/RT)_per_s": 17.0}}, "300 °C": {"log10_of_the_rate_per_s": {"ωB97M-V": 8.2, "PBE0-D3(BJ)": 9.2, "r²SCAN-D4": 8.6, "ωB97M(2)": 8.0, "CCSD(T)": 8.0}, "spread_across_methods_in_powers_of_ten": 1.2, "in_ωB97M-V": {"set_by": "the products' parting", "ΔH_kJ_per_mol": 95, "log10_of_the_prefactor_of_exp(−ΔH/RT)_per_s": 16.9}}, "400 °C": {"log10_of_the_rate_per_s": {"ωB97M-V": 9.6, "PBE0-D3(BJ)": 10.4, "r²SCAN-D4": 9.9, "ωB97M(2)": 9.4, "CCSD(T)": 9.4}, "spread_across_methods_in_powers_of_ten": 1.0, "in_ωB97M-V": {"set_by": "the products' parting", "ΔH_kJ_per_mol": 94, "log10_of_the_prefactor_of_exp(−ΔH/RT)_per_s": 16.8}}}, "species": [{"species": "HfF4(thf)", "name": "tetrafluoro(tetrahydrofuran)hafnium", "formula": "C4H8F4HfO", "spin": "singlet", "starts_relaxed": {"by the learned potential": 40, "by DFT, until clearly higher": 3}, "in_PBE0-D3(BJ)": {"bonds_to_the_centre": [{"ligand": "F", "count": 4, "distances_Å": {"Hf–F": 1.912}, "bond_order": 0.78, "relaxed_force_constant_N_per_m": 373, "ligand's_intrinsic_charge_e": -0.53}, {"ligand": "thf", "count": 1, "distances_Å": {"Hf–O": 2.298}, "bond_order": 0.29, "relaxed_force_constant_N_per_m": 91, "ligand's_intrinsic_charge_e": 0.17}], "angles_degrees": {"F–Hf–F": [99, 100, 116, 121], "F–Hf–O": [80, 83, 178]}, "centre's_charge_e": {"intrinsic": 1.91, "Bader": 2.83}, "dipole_moment_D": 6.73, "highest_filled_level_eV": -8.88, "orbital_gap_eV": 8.35, "zero_point_energy_kJ_per_mol": 334.0, "entropy_at_298_K_J_per_mol_K": 483, "strongest_harmonic_infrared_bands_[cm⁻¹,km/mol]": [[200, 54], [621, 416], [650, 78], [914, 89], [1077, 88]], "atoms_Å": "Hf 0.000 0.000 0.000; F 0.995 -1.184 -1.124; F -0.520 1.734 -0.618; F -1.694 -0.863 -0.083; F 0.347 -0.151 1.871; C 4.282 1.286 0.698; C 3.718 2.648 0.313; C 2.231 2.416 0.442; O 2.042 1.054 0.003; C 3.292 0.326 0.067; H 4.284 1.171 1.784; H 5.295 1.119 0.336; H 4.066 3.455 0.957; H 3.975 2.897 -0.719; H 1.898 2.496 1.481; H 1.609 3.049 -0.187; H 3.134 -0.581 0.649; H 3.559 0.051 -0.953"}}, {"species": "HfF4", "name": "hafnium tetrafluoride", "formula": "F4Hf", "spin": "singlet", "starts_relaxed": {"by the learned potential": 16, "by DFT, until clearly higher": 3}, "in_PBE0-D3(BJ)": {"bonds_to_the_centre": [{"ligand": "F", "count": 4, "distances_Å": {"Hf–F": 1.887}, "bond_order": 0.84, "relaxed_force_constant_N_per_m": 435, "ligand's_intrinsic_charge_e": -0.5}], "angles_degrees": {"F–Hf–F": [109, 110]}, "centre's_charge_e": {"intrinsic": 1.99, "Bader": 2.82}, "dipole_moment_D": 0.0, "highest_filled_level_eV": -12.18, "orbital_gap_eV": 11.22, "zero_point_energy_kJ_per_mol": 21.0, "entropy_at_298_K_J_per_mol_K": 327, "strongest_harmonic_infrared_bands_[cm⁻¹,km/mol]": [[166, 71], [661, 463]], "atoms_Å": "Hf 0.000 0.000 0.000; F 1.370 -1.040 -0.776; F 0.581 1.788 0.159; F -0.416 -0.680 1.710; F -1.536 -0.066 -1.095"}}, {"species": "THF", "name": "tetrahydrofuran", "formula": "C4H8O", "smiles": "C1CCOC1", "spin": "singlet"}], "run_times": ["search over shapes, conformers and spins, with the learned potential OrbMol-v2, 3 runs (5 to 18 atoms): 16 to 124 s each on 4 vCPUs (AMD EPYC).", "PBE0-D3(BJ) relaxations and vibrations, in the DFT code (18 atoms): 614 s on 8 vCPUs (AMD EPYC).", "single points in four functionals, with PBE0's charges and bond orders, in the DFT code (18 atoms): 165 s on 8 vCPUs (AMD EPYC).", "PBE0-D3(BJ) relaxations and vibrations, in the DFT code, 2 runs (5 to 13 atoms): 22 to 334 s each on 4 vCPUs (AMD EPYC).", "single points in four functionals, with PBE0's charges and bond orders, in the DFT code, 2 runs (5 to 13 atoms): 33 to 46 s each on 4 vCPUs (AMD EPYC).", "PBE0 single points without and with spin–orbit coupling, in the DFT code (18 atoms): 20 s on 8 vCPUs (AMD EPYC).", "CCSD(T) in a triple-zeta basis, and MP2 in a quadruple-zeta one, in the DFT code (18 atoms): 737 s on 32 vCPUs (AMD EPYC).", "PBE0 single points without and with spin–orbit coupling, in the DFT code, 2 runs (5 to 13 atoms): 4 to 5 s each on 4 vCPUs (AMD EPYC).", "CCSD(T) in a triple-zeta basis, and MP2 in a quadruple-zeta one, in the DFT code (5 atoms): 28 s on 8 vCPUs (AMD EPYC).", "CCSD(T) in a triple-zeta basis, and MP2 in a quadruple-zeta one, in the DFT code (13 atoms): 18 s on 16 vCPUs (AMD EPYC).", "PBE0-D3(BJ) single points of the two unrelaxed fragments, in the DFT code (5 atoms): 12 s on 8 vCPUs (AMD EPYC)."]}